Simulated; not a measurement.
{"formula": "AgHgVO4", "space_group": "C2", "property": "relaxed structure and formation energy", "method": {"name": "r²SCAN", "program": "dft", "known_error": "On oxides and halides in our tests, it missed measured formation enthalpies by 0.07 eV per atom and volumes by 1% on average. Its competing phases and elements may have used one too. Put on one zero, their energies agreed within 0.13 meV per atom in nine of ten, but about one magnetic run in fifty ended in another state."}, "notes": ["The values with spin–orbit coupling rest on a further run, with no atom moved. All the others leave it out.", "The hull is built from a list of measured and predicted phases of these elements, in the same method. Most of those were relaxed by a learned potential and then loosely by DFT, which in a few left the potential's cell as it was.", "In our tests the cohesive energies of 22 transition metals missed by 0.4 eV per atom on average, and a compound carries its elements' errors in proportion.", "A label such as Hg1 counts that element's sites, in the structure's order.", "A real form can lie above another if it is made at high pressure or temperature. DFT can also misrank two forms, as r²SCAN puts rutile above anatase, and hcp Co above bcc.", "r²SCAN puts Cu's and Ag's filled d levels too high, so such a compound's gap is typically 0.8 to 1.5 eV too narrow, and can close."], "structure": {"cell": {"a": 10.321, "b": 5.438, "c": 7.158, "beta": 98.43}, "sites": [["Ag", "4c", 0.1331, 0, 0.2173], ["Hg", "2a", 0, 0.5253, 0], ["Hg", "2b", 0, 0.4858, 0.5], ["V", "4c", 0.187, 0.9894, 0.7283], ["O", "4c", 0.1355, 0.1364, 0.5239], ["O", "4c", 0.117, 0.1157, 0.9029], ["O", "4c", 0.1379, 0.5419, 0.2328], ["O", "4c", 0.1434, 0.6827, 0.7146]], "relaxed_in": "r²SCAN", "before_relaxation": {"source": "a measured one from the Crystallography Open Database", "space_group": "C2", "cell": {"a": 9.941, "b": 5.573, "c": 7.121, "beta": 94.56}, "sites": [["Ag", "4c", 0.139, 0, 0.2552], ["Hg", "2a", 0, 0.5009, 0], ["Hg", "2b", 0, 0.5003, 0.5], ["V", "4c", 0.186, 0.997, 0.7484], ["O", "4c", 0.1198, 0.1534, 0.551], ["O", "4c", 0.1245, 0.1214, 0.9481], ["O", "4c", 0.1325, 0.5552, 0.238], ["O", "4c", 0.141, 0.7004, 0.7315]]}}, "values": {"formation_energy_eV_per_atom": -1.424, "energy_above_hull_meV_per_atom": 28, "cohesive_energy_eV_per_atom": 4.19, "band_gap_eV": 1.67, "gap_is_direct": false, "least_direct_gap_eV": 2.07, "density_g_per_cm3": 7.08, "volume_Å3_per_atom": 14.19, "magnetic_order": "none", "formation_energy_with_spin_orbit_eV_per_atom": -1.42, "band_gap_with_spin_orbit_eV": 1.63, "least_direct_gap_with_spin_orbit_eV": 2.04, "dimensions_of_bonding": 3, "is_polar": true, "nearest_neighbours_Å": {"V–O": 1.68, "Hg–O": 2.03, "Ag–O": 2.31}, "neighbours": {"Ag": "6 O at 2.31 to 2.95 Å [3 more O at 3.43 to 3.52 Å]", "Hg1": "6 O (2 at 2.03, 2 at 2.67 and 2 at 2.83 Å, the nearest two 175° apart)", "Hg2": "6 O (2 at 2.24, 2 at 2.35 and 2 at 2.56 Å)", "V": "4 O (2 at 1.68, 1 at 1.73 and 1 at 1.81 Å) [VO₄ tetrahedron, angles 104 to 114°]", "O1": "1 V at 1.68 Å, 1 Ag at 2.31 Å and 1 Hg at 2.35 Å", "O2": "1 V at 1.68 Å, 2 Ag at 2.32 and 2.67 Å and 1 Hg at 2.67 Å", "O3": "1 V at 1.81 Å, 2 Hg at 2.03 and 2.56 Å and 2 Ag at 2.49 and 2.95 Å", "O4": "1 V at 1.73 Å, 2 Hg at 2.24 and 2.83 Å and 1 Ag at 2.49 Å"}, "shortest_distances_of_other_pairs_Å": {"Ag–Hg": 3.22, "Ag–V": 3.24, "Hg–V": 3.52, "Hg–Hg": 3.59, "Ag–Ag": 3.84}, "lowest_mixture_of_other_formulas": [{"formula": "Hg2V2O7", "space_group": "Pnma", "share_of_atoms": 0.524, "formation_energy_eV_per_atom": -1.761, "structure_is_from": "the Materials Project"}, {"formula": "Ag3VO4", "space_group": "C2/c", "share_of_atoms": 0.381, "formation_energy_eV_per_atom": -1.264, "structure_is_from": "the Materials Project"}, {"formula": "HgO", "space_group": "Pnma", "share_of_atoms": 0.095, "formation_energy_eV_per_atom": -0.403, "structure_is_from": "the Materials Project"}], "energy_above_that_mixture_meV_per_atom": 19}, "measured": ["Measured at an unlisted temperature: a = 9.941 Å, b = 5.573 Å, c = 7.121 Å and β = 94.56° (Weil et al., Inorganic Chemistry, 2005; COD 4308659). The relaxed volume is 1.1% larger. In the measured cell, the relaxed fractional coordinates put the farthest atom 0.33 Å from its measured place.", "Measured: volume 14.04 Å³/atom (293 K, diffraction)."], "notes_on_the_results": {"notes": ["DFT reaches this structure both by itself and after a learned potential has taken the relaxation's first steps. No distortion of lower symmetry was looked for, except any that an order of spins or orbitals brings, so the crystal may be unstable against one.", "Through its 6 O, Ag shares a face with 1 Hg, edges with 1 Ag, 1 Hg and 1 V, and corners with 2 Ag (Ag–O–Ag 175°), 4 Hg and 4 V. Through its 6 O, Hg1 shares faces with 2 Ag, edges with 2 Hg, and corners with 4 Ag and 6 V. Through its 6 O, Hg2 shares edges with 2 Ag and 2 Hg, and corners with 4 Ag and 6 V. Through its 4 O, V shares an edge with 1 Ag, and corners with 4 Ag and 6 Hg.", "The formation energy is relative to fcc Ag, solid Hg, bcc V and O₂ molecules.", "The crystal lies 28 meV per atom above another structure of this formula, one from our own calculations in space group P-1. That structure has a formation energy of −1.452 eV per atom and 14.6 Å³ per atom, and is listed with 14 atoms in its primitive cell. On its own mesh of k-points, that structure's gap is 1.8 eV in r²SCAN.", "The relaxed crystal is itself among the listed phases, one from the Materials Project, and the Materials Project or the COD lists a sample in its space group.", "No moments survive from a start with parallel spins.", "The band gap is indirect, from a point near k = (0.01, 0.51, −0.5) to Γ. The least direct gap lies at the zone-boundary point k = (0.5, 0.5, −0.5). Here k is in the reciprocal axes of the conventional cell."]}, "run_times": {"relaxation_and_ground_state": ["r²SCAN single point, 3 runs (14 atoms): from 11 s (36 k-points) to 25 s (48 k-points, spin-polarised) on 4 vCPUs (AMD EPYC), summing to 59 s.", "r²SCAN single point (14 atoms, 240 k-points): 13 s on 16 vCPUs (AMD EPYC).", "r²SCAN relaxation (14 atoms, 48 k-points, 9 steps): 14 s on 16 vCPUs (AMD EPYC).", "r²SCAN relaxation (14 atoms, 36 k-points, 7 steps): 22 s on 4 vCPUs (AMD EPYC).", "r²SCAN single point with band energies (14 atoms, 50 k-points, bands at 104 k-points): 12 s on 16 vCPUs (AMD EPYC).", "r²SCAN single point with band energies, 2 runs (14 atoms, 50 k-points): 17 s (bands at 17 k-points) and 21 s (bands at 31 k-points) on 4 vCPUs (AMD EPYC).", "r²SCAN+SOC single point with band energies (14 atoms, 36 k-points, bands at 12 k-points): 17 s on 16 vCPUs (AMD EPYC).", "Together these used 23 vCPU-minutes."]}}